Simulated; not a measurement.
{"property": "core-level binding energies and their shifts (XPS)", "surface": "bare cubic TaN(100), distorted", "species": "HfCl4 (hafnium tetrachloride), adsorbed whole. Its Hf is bonded to 1 N of the surface; 4 of its Cl are each bonded to 1 Ta of the surface.", "structure_from": "r²SCAN+rVV10 in our DFT code relaxed it, after a search with a learned potential. It's the lowest structure found in which the adsorbate stays whole, and its reactions, which may lead lower, weren't searched for. In that functional it lies at -4.23 eV from the clean slab and the free adsorbate.", "series": ["Core levels after adsorption of compounds of Hf on bare cubic TaN(100), distorted, changing the ligands", "Core levels after adsorption of the compounds MCl4 on bare cubic TaN(100), distorted, changing the central atom M", "Core levels after adsorption of HfCl4 on the bare (100) faces of cubic nitrides and carbides, changing the compound"], "slab": "The slab was cut from the bulk crystal, with 3 atomic layers. The lowest is held at the bulk's places. The best arrangements from annealing with the learned potential PET-MAD-S were at most 0.01 eV lower in DFT. Here its cell has 48 Ta, 48 N, Hf and 4 Cl in all, on 1.54 nm², which makes 0.65 of the added species per nm². Real cubic TaN has vacancies. This perfect, thin slab distorts, which lifts one top N in four and lowers the energy by about 0.17 eV for each top Ta. That pattern is this cell's, not a measured one, and an adsorbate can change it. The clean face is metastable, as a rearranged form of a slab of 64 atoms lies about 0.9 eV lower in r²SCAN+rVV10.", "definition": "A binding energy is the energy that takes one electron out of that atom's core shell, with the other electrons relaxed and the nuclei held, as in the main line of an X-ray photoelectron spectrum (XPS). It counts from the Fermi level. For a shift from a gas, the clean face's work function is added. A shift is this line less the other, so that a positive one is a higher binding energy. Its initial-state part is the change in the depth of the shell's Kohn–Sham level without a hole, and its final-state part is the rest, which is negative where the hole is better screened. Satellites, multiplets and vibrations are left out.", "method": "Plane-wave PAW DFT in VASP 6.6.1, in r²SCAN, RPBE and PBEsol, all on that one structure, with a cutoff of 450 eV, real-space projectors, Gaussian smearing of 0.15 eV, a Γ-centred 3×3 mesh, and the Coulomb kernel cut off across the vacuum. The PAW files are Ta_pv, N_GW, Hf_sv_GW and Cl_GW. Each energy is the difference of two self-consistent total energies, with and without the hole (ΔSCF). The hole is spherical and has no spin, and the rest of the core is frozen. The runs have no spin. The electron goes to the Fermi level. Our own classical correction, for a charge and its mirror image with the calculated dipole, takes out the repulsion of the hole's periodic images. Charges are Bader's, from critic2, and count the hole's own. They're only a rough guide to a shift, since a hole makes its atom's basin swell, and the border between two atoms of one element moves easily. So a species' gain of Bader electrons overstates what the hole draws from the slab, most of all where its atom is bonded to the surface. A bond here is a distance within about 0.4 Å of the sum of two covalent radii.", "scale": "The calculation gives only differences, so each functional is made to match one measured line of each element, which no shift depends on: Hf 4f7/2 at 14.2 eV from the Fermi level in hafnium (as given by the X-Ray Data Booklet); Cl 2p3/2 at 207.39 eV in HCl gas (as given by Beach, 1985); Ta 4f7/2 at 21.6 eV from the Fermi level in tantalum (as given by the X-Ray Data Booklet); N 1s at 405.52 eV in NH3 gas (as given by Jana and Herbert, 2023).", "known_errors": "Our lab check was on faces of metals, clean and with atoms or small molecules. r²SCAN missed 19 measured shifts of the substrate's own top atoms by 0.07 eV on average, or 20% of their mean size (RPBE by 0.06 eV and PBEsol by 0.06 eV), and by 0.1 at most, and had the right sign in 15 of the 15 of 0.2 eV or more. It missed 34 binding energies by 0.20 eV on average, or 0.05% (RPBE by 0.26 eV and PBEsol by 0.27 eV), and by 0.7 at most. In a change of those from one species or surface to another it missed by 0.29 eV, or 23% of the changes' mean size. That met our own marks. It had no case like this one, with such a species on this sort of substrate, so these values' errors may be larger. A transition metal's own line in a compound is less sure: r²SCAN missed 6 measured shifts of Ti, Cr, Fe and Co between gases by 0.45 eV on average, or 18% (HSE06 by 0.30 eV). The scale of Hf and Ta is set in a metallic crystal, and carries over to other materials less well. On such scales r²SCAN's binding energies of gases were off from measurements by -0.1 to +0.1 eV for Sn, -1.2 to -0.3 eV for Ti, -1.1 to -0.3 eV for Cr, +0.3 to +0.4 eV for Fe and +0.2 to +0.9 eV for Co (at most 0.3%), and no other element was tested. A distance between such a line and another element's has that error too, and shifts between like compounds should be surer. On the molecules by which we chose the PAW files, r²SCAN's shifts differed on average from those of all-electron PySCF, whose whole core relaxes, by 0.04 eV for Hf (2%; 3 molecules; 0.25 eV in the final-state part alone), 0.09 eV for Cl (3%; 7 molecules; 0.03 eV in the final-state part alone), 0.19 eV for Ta (6%; 3 molecules; 0.07 eV in the final-state part alone) and 0.04 eV for N (1%; 8 molecules; 0.02 eV in the final-state part alone). In tests on Al, Cu or Ru, a line moved by 0.02 eV on average and 0.07 at most with the holes twice as far apart, at the same coverage (6 holes, in PBEsol); by 0.01 eV on average and 0.02 at most with a finer k-mesh (6 holes, in PBEsol); by 0.04 eV on average and 0.14 at most with a cutoff of 600 eV and exact projectors (6 holes, in r²SCAN). At the top of a tall species the holes' distance moved one by 0.11 eV. No thicker slab of a metal was tested. No shift of a surface species from a free molecule was checked against measurements, and such a one also has the error of the face's vacuum level. The lines are for this coverage, and include the field of the species in the other cells. In three PBEsol tests outside metals, a quarter of the coverage moved a line by 0.14 to 0.37 eV, or 14 to 27% of the species' change to the vacuum level. A line also depends on its structure: bonds 0.02 Å shorter moved one molecule's Hf 4f by 0.22 eV.", "substrate": {"about": "Its own lines are of a hole in a supercell of 128 atoms of the bulk crystal, at the slab's calculated lattice. The scales' crystals have lattices of their own, so even a pure metal's line can differ a little from the one that sets its scale.", "doubt": "Ta's levels in the clean slab's middle lie 0.8 eV higher than the bulk's, from the Fermi level in r²SCAN. So the slab is probably too thin, or too distorted, and its lines and shifts may be off by as much.", "binding_energy_eV": {"Ta 4f7/2": {"r²SCAN": 24.02, "RPBE": 23.92, "PBEsol": 23.89}, "N 1s": {"r²SCAN": 398.42, "RPBE": 398.45, "PBEsol": 398.64}}, "clean_face's_work_function_eV": {"r²SCAN": 3.28, "RPBE": 3.18, "PBEsol": 3.49}, "work_function_with_the_species_in_r²SCAN_eV": 3.55}, "lines": [{"line": "Hf 4f7/2", "atom": "Hf1", "which_is": "Hf in HfCl4, bonded to 4 Cl, and to N of the surface", "atoms_like_it_with_itself": 1, "bond_lengths_ang": {"Cl": [2.47, 2.47, 2.51, 2.51], "surface N": [2.07]}, "height_over_the_clean_face's_outermost_heavy_atom_ang": 1.5, "binding_energy_eV": {"r²SCAN": 15.65, "RPBE": 15.52, "PBEsol": 15.45}, "shifts": [{"from": "free HfCl4's Hf bonded to 4 Cl", "eV": {"r²SCAN": -5.34, "RPBE": -5.22, "PBEsol": -4.94}, "initial-state_part_in_r²SCAN_eV": -1.97, "final-state_part_in_r²SCAN_eV": -3.37}], "in_r²SCAN": {"bader_charge_without_and_with_the_hole_e": [1.94, 1.6], "species'_gain_of_bader_electrons_with_the_hole": 1.22, "correction_for_the_hole's_images_already_included_eV": 0.0}}, {"line": "Cl 2p3/2", "atom": "Cl2", "which_is": "Cl in HfCl4, bonded to Hf, and to Ta of the surface", "atoms_like_it_with_itself": 4, "bond_lengths_ang": {"Hf": [2.51], "surface Ta": [2.58]}, "height_over_the_clean_face's_outermost_heavy_atom_ang": 1.9, "binding_energy_eV": {"r²SCAN": 199.91, "RPBE": 199.86, "PBEsol": 199.84}, "shifts": [{"from": "free HfCl4's Cl bonded to Hf", "eV": {"r²SCAN": -2.94, "RPBE": -2.98, "PBEsol": -2.81}, "initial-state_part_in_r²SCAN_eV": -0.67, "final-state_part_in_r²SCAN_eV": -2.27}], "in_r²SCAN": {"bader_charge_without_and_with_the_hole_e": [-0.68, -0.05], "species'_gain_of_bader_electrons_with_the_hole": 0.59, "range_of_the_like_atoms'_initial-state_shifts_from_this_one_eV": [0.0, 0.13], "correction_for_the_hole's_images_already_included_eV": -0.01}}, {"line": "Ta 4f7/2", "atom": "Ta3", "which_is": "surface Ta bonded to 5 N, and to Cl of the species", "atoms_like_it_with_itself": 4, "bond_lengths_ang": {"N": [2.21, 2.24, 2.27, 2.29, 2.3], "species Cl": [2.53]}, "height_over_the_clean_face's_outermost_heavy_atom_ang": -0.6, "binding_energy_eV": {"r²SCAN": 23.81, "RPBE": 23.7, "PBEsol": 23.68}, "shifts": [{"from": "the substrate's own line", "eV": {"r²SCAN": -0.22, "RPBE": -0.22, "PBEsol": -0.21}, "initial-state_part_in_r²SCAN_eV": -0.31, "final-state_part_in_r²SCAN_eV": 0.09}], "in_r²SCAN": {"bader_charge_without_and_with_the_hole_e": [1.74, 1.25], "range_of_the_like_atoms'_initial-state_shifts_from_this_one_eV": [0.0, 0.24], "correction_for_the_hole's_images_already_included_eV": 0.0}}, {"line": "N 1s", "atom": "N4", "which_is": "surface N bonded to 5 Ta, and to Hf of the species", "atoms_like_it_with_itself": 1, "bond_lengths_ang": {"Ta": [2.17, 2.22, 2.22, 2.29, 2.3], "species Hf": [2.07]}, "height_over_the_clean_face's_outermost_heavy_atom_ang": -0.5, "binding_energy_eV": {"r²SCAN": 398.31, "RPBE": 398.36, "PBEsol": 398.55}, "shifts": [{"from": "the substrate's own line", "eV": {"r²SCAN": -0.11, "RPBE": -0.09, "PBEsol": -0.09}, "initial-state_part_in_r²SCAN_eV": -0.18, "final-state_part_in_r²SCAN_eV": 0.07}], "in_r²SCAN": {"bader_charge_without_and_with_the_hole_e": [-1.82, -1.49], "correction_for_the_hole's_images_already_included_eV": 0.0}}], "agreement_of_the_functionals": {"shifts_whose_sign_they_agree_on": 3, "shifts_whose_sign_they_disagree_on": 0, "other_shifts_within_0.1_eV_of_zero_in_one_or_more": 1, "their_mean_span": "0.15 eV, or 7% of the shifts' mean size"}, "clean_face's_top_atoms'_binding_energies_in_r²SCAN_eV": ["N bonded to 5 Ta, 0.0 Å deep: 397.65", "Ta bonded to 5 N, 0.7 Å deep: 23.85", "N bonded to 5 Ta, 0.6 Å deep: 397.33"], "structure": {"about": "In Å, with z along the outward normal. The atoms with lines are numbered, and the rest of the species and the slab's nearest atoms follow.", "cell_ang": [[12.409, 0.0, 0.0], [0.0, 12.409, 0.0], [0.0, 0.0, 17.0]], "atoms": ["Hf1 0.00 0.00 0.00", "Cl2 1.77 1.74 0.38", "Ta3 -1.48 1.45 -2.09", "N4 0.30 0.00 -2.05", "Cl -1.73 1.71 0.42", "Cl 1.77 -1.74 0.38", "Cl -1.73 -1.71 0.42", "Ta -0.11 0.00 -4.18", "N -3.15 0.00 -2.13", "Ta 1.70 1.72 -2.20", "Ta 1.70 -1.72 -2.20", "N -1.48 1.73 -4.31", "N 0.04 3.14 -1.98", "Ta -1.48 -1.45 -2.09", "N -3.05 3.12 -2.13", "N 3.25 0.00 -2.12", "N 1.60 1.34 -4.38", "N 1.60 -1.35 -4.38", "Ta -2.86 0.00 -4.31", "N 0.04 -3.13 -1.98", "N 3.22 3.20 -2.04", "N 3.22 -3.20 -2.04", "Ta 0.24 3.09 -4.23", "N -3.05 -3.12 -2.13", "Ta -4.70 1.65 -2.22", "Ta -3.17 3.10 -4.34", "Ta -1.33 4.78 -2.21", "N -1.48 -1.73 -4.31"]}, "run_times": ["the ground state of a slab in VASP, in PBEsol and then RPBE and then r²SCAN (101 atoms): 2,119 s on 16 vCPUs (AMD EPYC).", "a core hole of a slab in VASP, in PBEsol and then RPBE and then r²SCAN, 4 runs (101 atoms): 2,114 to 2,694 s each on 16 vCPUs (AMD EPYC)."]}